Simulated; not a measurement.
{"formula": "SrGeF4", "space_group": "P4/nmm", "property": "electric field gradients and quadrupole couplings", "method": {"name": "r²SCAN+rVV10", "program": "dft", "known_error": "In our tests on 74 crystals, 83 quadrupole couplings of various elements lay typically 10% from the measured ones, and within 25% four times in five, though small ones can be far off."}, "notes": ["The gradients are for atoms at rest. Vzz is the tensor's principal value of largest size. A coupling is the size of eQVzz/h, for the isotope's tabulated quadrupole moment Q (Stone, IAEA, INDC(NDS)-0833, 2021). A site's number counts its element's sites in the structure's order.", "The remaining notes are on the crystal's structure and ground state.", "The gap of a halide in r²SCAN+rVV10 is typically 25 to 35% too narrow, by our tests."], "structure": {"origin_choice": 2, "cell": {"a": 4.139, "c": 9.845}, "sites": [["Sr", "2c", 0.25, 0.25, 0.1365], ["Ge", "2c", 0.25, 0.25, 0.6253], ["F", "2a", 0.75, 0.25, 0], ["F", "2c", 0.25, 0.25, 0.8145], ["F", "4f", 0.75, 0.25, 0.3205]], "relaxed_in": "r²SCAN+rVV10", "starting_structure": "a guess, made by putting other elements into a known structure and scaling its cell"}, "values": {"sites": {"Sr": {"Vzz_1e21_V_per_m2": 1.7, "asymmetry": 0.0, "isotope": "87Sr", "quadrupole_coupling_size_MHz": 12.6, "highest_NQR_line_MHz": 2.09}, "Ge": {"Vzz_1e21_V_per_m2": -18.9, "asymmetry": 0.0, "Vzz_axis": "along c (towards a neighbouring F)", "isotope": "73Ge", "quadrupole_coupling_size_MHz": 89.4, "highest_NQR_line_MHz": 14.9}, "F1": {"Vzz_1e21_V_per_m2": -0.105, "asymmetry": 0.0}, "F2": {"Vzz_1e21_V_per_m2": 10.8, "asymmetry": 0.0}, "F3": {"Vzz_1e21_V_per_m2": 7.28, "asymmetry": 0.31}}}, "ground_state": {"method": "r²SCAN+rVV10", "program": "dft", "energy_above_hull_meV_per_atom": 86, "magnetic_order": "none"}, "notes_on_the_results": {"notes": ["By Löwdin's projections, Ge's p orbital along the axis of Vzz holds 0.59 electrons, and the two across it 0.36 each on average. These counts move charge from anions to cations, so they compare only between sites with like neighbours, and to about 0.03 electron. In our tests such counts followed large changes of a gradient, but not always those of about 10%."]}, "run_times": {"this_property": ["r²SCAN+rVV10 single point with electric field gradients (12 atoms, 256 k-points): 8 s on 4 vCPUs (AMD EPYC).", "r²SCAN+rVV10 single point (12 atoms, 256 k-points): 10 s on 4 vCPUs (AMD EPYC).", "Together these used 72 vCPU-seconds."]}}